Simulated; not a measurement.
{"formula": "Ti12GaAl3", "space_group": "Pmmm", "property": "magnetic ground state among collinear orders", "method": {"name": "r²SCAN", "program": "dft", "known_error": "On metals with no moment on V to Ni or in an f shell in our tests, it told rightly whether a magnet has a net moment or is an antiferromagnet in 4 of 7, gave moments to 7 of 18 that have no magnetic order, and made weak magnets' moments several times too large. Its competing phases and elements may have used any of our builds. Put on one zero, their energies agreed within 0.13 meV per atom in nine of ten, but about one magnetic run in fifty ended in another state."}, "notes": ["The moments are spins alone, and a site's is that within a sphere whose radius is about 0.4 of its atom's shortest bond.", "A label such as Ti3 counts that element's sites, in the structure's order.", "r²SCAN can give a metal moments that are too large, or that the real one lacks, and can choose the wrong order."], "caution": "Some of these results are doubtful; see the notes after them.", "structure": {"cell": {"a": 5.124, "b": 5.109, "c": 10.186}, "sites": [["Ti", "2m", 0, 0.2515, 0], ["Ti", "2n", 0, 0.2498, 0.5], ["Ti", "2s", 0.5, 0, 0.1243], ["Ti", "2s", 0.5, 0, 0.3762], ["Ti", "4x", 0.2517, 0.5, 0.2476], ["Ga", "1f", 0.5, 0.5, 0], ["Al", "1h", 0.5, 0.5, 0.5], ["Al", "2q", 0, 0, 0.2493]], "relaxed_in": "r²SCAN", "starting_structure": "a calculated one from the Alexandria database"}, "values": {"magnetic_order": "antiferromagnetic", "kind_of_order_is_decided_in_this_method": true, "net_moment_μB_per_formula_unit": 0.0, "site_moments_μB": {"Ti3": [0.28, -0.28], "Ti4": [0.66, -0.66], "Ti5": [0.63, -0.63], "Ga": [0.05, -0.05]}, "list_of_orders": [{"order": "the ground state's order (spins opposed in none of the Ti3–Ti3 pairs at 2.51 Å, half of the Ti5–Ti5 pairs at 2.55 Å and all of the Ti3–Ti4 pairs at 2.56 Å)", "energy_meV_per_magnetic_atom": -18.9}, {"order": "spins opposed in all of the Ti3–Ti3 pairs at 2.51 Å, half of the Ti5–Ti5 pairs at 2.55 Å and all of the Ti3–Ti4 pairs at 2.56 Å", "energy_meV_per_magnetic_atom": -15.3}, {"order": "spins opposed in none of the Ti3–Ti3 pairs at 2.51 Å, all of the Ti1–Ti1 pairs at 2.53 Å and all of the Ti3–Ti4 pairs at 2.56 Å", "energy_meV_per_magnetic_atom": -11.9}, {"order": "parallel spins (0.2 μB on only 5/6 of the Ti)", "energy_meV_per_magnetic_atom": 0}]}, "ground_state": {"method": "r²SCAN", "program": "dft", "energy_above_hull_meV_per_atom": 51}, "notes_on_the_results": {"notes": ["By their coarse meshes of k-points, the list's energies can be several meV off.", "Spins are opposed in all of the Ti4–Ti4 pairs at 2.52 Å and in none of the Ti5–Ti5 pairs at 2.54 Å.", "This is the lowest state found from 61 collinear starts. The list's distances and energies, per magnetic atom, are from rougher runs with fewer k-points, on the structure relaxed from parallel spins. With the two compared states relaxed and with the full k-points, this state lies 15.5 meV per magnetic atom below the state that parallel spins led to. The list leaves out further states, from −8.1 up. The atoms that count as magnetic here are half of the Ti."]}}